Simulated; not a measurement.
{"material": "amorphous SiO₂/largely crystalline HfO₂ with an oxide layer of 50% Gd and 50% Sm", "family": "dipole layers between amorphous silica and largely crystalline hafnia", "design": {"dopant": "Sm", "codopant": "Gd", "share": 50}, "added_cations_1e14_per_cm2": {"Gd": 3.63, "Sm": 3.63}, "method": "Learned potentials made this structure. NEP89 quenched the two films, and PET-MAD relaxed them, and then, with every mass set to 25 u, melted the middle of the stack at 5000 K, held it at 3200 K for 4.5 ps, cooled it to 1400 K in 9 ps and then to 100 K, and relaxed it. r²SCAN in VASP at 420 eV (PAW, Γ point, dipole correction) then relaxed it for up to 12 steps, towards 0.12 eV/Å. Atoms tagged 0 stayed where the potentials put them, and those tagged 2 moved as one body. A threshold shift is the vacuum step of a blank, which is the same stack with a layer of HfO₂, less this stack's. The learned potential is poor for open 4f shells, so it melted Y in place of Gd, and only the DFT relaxation tells the two apart. There Gd is trivalent, with its 4f electrons held in the core, so their levels are left out of the gap. The learned potential is poor for open 4f shells, so it melted Y in place of Sm, and only the DFT relaxation tells the two apart. There Sm is trivalent, with its 4f electrons held in the core, so their levels are left out of the gap. Our DFT code has no PAW file of Eu, Gd or Yb with 4f in the core, so VASP calculated these cells. The undoped ones are our DFT code's.", "check_against_measurements": "This method missed its check: for six elements, differences between mean shifts were 0.32 V off, where 0.25 was allowed and predicting no change gives 0.44. That supports a large change's direction, and not its size. The other quantities are unchecked. Measured with Gd alone, in other stacks: about −0.35 V from a cap of unknown dose, though +0.11 V without the gate's silicon overlayer (Caraveo-Frescas et al., Applied Physics Letters, 2012). No measured shift was compared for Sm.", "limits": "There is no silicon channel, gate metal or fixed charge, and the layer was put at the interface by hand. The potentials have no explicit long-range electrostatics. PET-MAD's energies favour large dipoles more than r²SCAN's do, so it probably exaggerates differences between layers. The slab's free faces can set its gap. The melt's height is fixed by an assumed volume for each oxide, which the added thickness mostly repeats.", "note": "This is one small glass. Its step scatters from glass to glass by 0.6 to 1.2 V, depending on the layer, so only the mean of many is a prediction. A state's shares are of its weight inside VASP's PAW spheres, and another division would give other shares.", "caution": "Some of these results are doubtful; see the notes after them.", "zero_of_the_shifts": "The blank only adds HfO₂ to HfO₂, which should shift nothing, yet its vacuum step lies 0.26 ± 0.05 V from that of the stack with no layer, for an unknown cause. So the zero of these shifts is unsure by about that much, and those from the blank were mostly more negative than the measured ones.", "threshold_shift_of_all_cells_V": {"mean": -0.564, "standard_error": 0.083, "cells": 127, "mean_from_the_stack_with_no_layer": -0.296}, "r2SCAN": {"vacuum_step_hafnia_less_silica_eV": -0.093, "slab_gap_eV": 4.259, "highest_filled_state_shares": {"O": 0.94, "Si": 0.0, "Hf": 0.06, "Sm": 0.0, "Gd": 0.0}, "lowest_empty_state_shares": {"O": 0.47, "Si": 0.23, "Hf": 0.17, "Sm": 0.05, "Gd": 0.09}, "threshold_shift_V": -1.289, "largest_force_left_eV_per_angstrom": 0.15, "dopants": {"Gd": {"effective_coordination_number": 5.67, "oxygen_bond_angstrom": 2.338, "share_of_its_oxygens_on_Si": 0.32, "share_of_its_oxygens_on_Hf": 0.68}, "Sm": {"effective_coordination_number": 5.42, "oxygen_bond_angstrom": 2.333, "share_of_its_oxygens_on_Si": 0.53, "share_of_its_oxygens_on_Hf": 0.53}}, "Si_O_Si_bridges": 42, "oxygens_on_one_Si": 12, "O_O_bonds": 0}, "structure_from_the_learned_potentials": {"cell_angstrom": [10.5, 10.5, 29.0], "elements": "O O O O O O O O Si O Si O O O Si O Si O O Si O Si O O Si Si Si O O O Si O O O Si O Si O O O Si O O O O O O O O Si Si Si Si O Si O O O O Si O O Si O Si O Si O O O Si Si Hf O O Hf Hf O O O O Hf O O O O O Hf O Hf O O O O Hf O O Hf O Hf O Hf O O O O O O Hf O O O O Hf Hf Hf O Hf O O Hf O O O Hf O Hf O O O Hf Hf O O Hf O Hf O O O Hf O Hf O O O O Sm O O Sm O O Gd O Gd Gd Sm Gd O O O O Sm", "tags": "00101010110110110010100000011110010101010110100010100010111100111010101121212222121221211112112121121212221122221211212211212212212211211112121111111111111111111111", "positions_angstrom": [[5.346, 7.885, 5.453], [6.791, 5.822, 5.854], [6.802, 8.535, 9.297], [0.037, 2.566, 6.669], [5.102, 4.631, 11.255], [3.437, 4.273, 8.088], [7.465, 4.31, 12.405], [1.665, 0.792, 5.701], [3.959, 8.717, 11.583], [6.432, 0.399, 10.21], [1.586, 2.216, 6.463], [7.251, 5.115, 9.81], [0.848, 10.012, 10.286], [2.336, 8.826, 7.199], [7.385, 10.088, 9.211], [1.711, 3.536, 9.852], [7.77, 0.373, 6.302], [4.191, 5.452, 5.829], [5.699, 2.173, 11.835], [1.474, 7.513, 7.676], [7.142, 7.935, 14.11], [8.383, 5.905, 6.123], [7.542, 0.557, 7.897], [5.347, 9.317, 7.649], [9.937, 8.491, 5.913], [5.214, 8.133, 8.764], [2.143, 9.734, 5.838], [1.644, 9.204, 17.858], [4.685, 8.029, 12.834], [4.281, 8.165, 10.06], [10.044, 0.433, 10.689], [5.153, 6.782, 7.849], [8.458, 3.424, 7.988], [3.453, 3.051, 12.67], [2.932, 2.97, 8.903], [4.333, 10.298, 11.638], [5.375, 6.476, 6.252], [9.61, 0.24, 12.224], [8.534, 5.994, 7.748], [2.357, 8.409, 11.75], [9.028, 3.075, 6.49], [5.344, 1.803, 14.383], [9.827, 4.63, 9.815], [8.937, 9.77, 6.003], [10.422, 7.866, 11.634], [9.098, 7.178, 5.376], [3.725, 9.862, 5.397], [1.899, 6.135, 6.896], [8.858, 10.08, 9.907], [8.52, 4.809, 8.859], [5.936, 7.111, 13.406], [2.922, 4.879, 6.657], [5.168, 9.394, 6.021], [10.449, 7.977, 7.368], [6.688, 0.892, 14.312], [0.84, 8.941, 5.134], [6.639, 6.708, 11.916], [1.094, 3.0, 14.41], [10.221, 2.026, 10.448], [0.287, 3.58, 10.623], [6.382, 10.398, 5.588], [2.355, 1.893, 7.849], [1.083, 8.426, 10.647], [4.026, 2.504, 9.976], [5.754, 0.589, 11.63], [8.192, 1.866, 5.794], [4.455, 3.146, 11.425], [2.261, 3.598, 5.865], [1.506, 7.532, 9.33], [8.988, 4.465, 5.639], [0.672, 4.458, 13.788], [6.678, 5.153, 11.325], [3.944, 2.289, 23.441], [3.879, 10.378, 18.501], [2.655, 4.042, 23.811], [3.333, 9.36, 16.632], [1.279, 4.041, 22.341], [0.156, 9.291, 22.044], [7.936, 5.784, 21.85], [7.931, 9.286, 21.85], [9.539, 9.389, 18.392], [3.941, 9.289, 23.442], [7.451, 4.174, 15.88], [5.41, 5.79, 22.043], [5.095, 7.539, 23.862], [1.272, 0.216, 20.085], [2.683, 9.289, 21.858], [5.672, 7.122, 18.377], [1.501, 7.586, 20.097], [0.2, 3.584, 18.727], [7.343, 5.945, 17.961], [7.901, 7.538, 23.802], [7.057, 0.442, 20.201], [4.342, 5.453, 18.261], [1.278, 7.542, 22.343], [9.731, 7.289, 16.531], [2.65, 0.539, 23.812], [2.761, 9.327, 19.775], [1.883, 6.322, 17.782], [3.946, 5.789, 23.439], [1.57, 2.142, 18.046], [6.53, 4.041, 22.336], [1.83, 5.603, 14.078], [10.341, 7.542, 23.866], [5.097, 4.04, 23.863], [2.653, 7.542, 23.814], [1.606, 4.34, 19.982], [6.447, 2.24, 18.058], [9.189, 9.289, 23.434], [2.686, 5.793, 21.857], [0.159, 2.291, 22.045], [5.405, 9.291, 22.046], [9.842, 3.573, 16.851], [9.191, 2.29, 23.434], [9.006, 5.312, 16.378], [7.592, 2.375, 19.754], [5.092, 0.54, 23.865], [0.401, 0.495, 18.195], [7.899, 0.542, 23.799], [10.34, 0.54, 23.863], [0.175, 7.492, 18.371], [4.05, 7.692, 19.618], [7.902, 4.043, 23.812], [6.718, 7.434, 20.199], [6.522, 0.541, 22.333], [7.933, 2.298, 21.85], [7.934, 9.091, 19.68], [0.162, 5.792, 22.05], [10.344, 4.039, 23.865], [9.349, 1.73, 18.722], [1.276, 0.541, 22.341], [9.191, 5.788, 23.436], [7.951, 1.939, 14.296], [9.256, 7.442, 19.884], [6.525, 7.541, 22.333], [2.46, 8.091, 15.344], [2.833, 5.954, 19.537], [9.927, 5.537, 18.378], [6.95, 0.063, 15.651], [2.684, 2.287, 21.859], [8.227, 5.646, 19.764], [5.407, 2.291, 22.045], [3.08, 2.11, 14.461], [6.68, 4.125, 20.239], [6.97, 8.738, 17.967], [1.948, 0.538, 14.008], [0.406, 4.108, 12.163], [8.519, 8.764, 12.514], [9.88, 5.184, 14.502], [3.644, 3.526, 15.933], [10.416, 0.951, 14.18], [9.153, 3.824, 19.994], [9.858, 0.524, 16.304], [8.46, 9.061, 16.192], [9.76, 9.031, 14.234], [3.382, 5.892, 16.027], [6.331, 3.852, 14.131], [8.14, 2.12, 16.594], [4.094, 2.098, 17.681], [4.613, 7.813, 16.786], [5.318, 5.898, 14.283], [3.597, 0.758, 16.058], [6.687, 0.003, 12.872], [1.044, 7.704, 13.851]]}, "structure_after_r2SCAN": {"cell_angstrom": [10.5, 10.5, 29.0], "elements": "O O O O O O O O Si O Si O O O Si O Si O O Si O Si O O Si Si Si O O O Si O O O Si O Si O O O Si O O O O O O O O Si Si Si Si O Si O O O O Si O O Si O Si O Si O O O Si Si Hf O O Hf Hf O O O O Hf O O O O O Hf O Hf O O O O Hf O O Hf O Hf O Hf O O O O O O Hf O O O O Hf Hf Hf O Hf O O Hf O O O Hf O Hf O O O Hf Hf O O Hf O Hf O O O Hf O Hf O O O O Sm O O Sm O O Gd O Gd Gd Sm Gd O O O O Sm", "tags": "00101010110110110010100000011110010101010110100010100010111100111010101121212222121221211112112121121212221122221211212211212212212211211112121111111111111111111111", "positions_angstrom": [[5.346, 7.885, 5.453], [6.791, 5.822, 5.854], [6.84, 8.429, 9.215], [0.037, 2.566, 6.669], [5.117, 4.509, 11.216], [3.437, 4.273, 8.088], [7.504, 4.258, 12.328], [1.665, 0.792, 5.701], [3.93, 8.644, 11.609], [6.33, 0.237, 10.079], [1.586, 2.216, 6.463], [7.225, 5.096, 9.758], [0.851, 9.85, 10.206], [2.336, 8.826, 7.199], [7.375, 9.995, 9.129], [1.71, 3.513, 9.824], [7.77, 0.373, 6.302], [4.191, 5.452, 5.829], [5.782, 2.053, 11.704], [1.474, 7.513, 7.676], [7.15, 7.678, 14.087], [8.383, 5.905, 6.123], [7.542, 0.557, 7.897], [5.347, 9.317, 7.649], [9.937, 8.491, 5.913], [5.214, 8.133, 8.764], [2.143, 9.734, 5.838], [1.722, 8.782, 17.654], [4.697, 7.963, 12.848], [4.334, 8.139, 10.082], [10.051, 0.294, 10.542], [5.153, 6.782, 7.849], [8.458, 3.424, 7.988], [3.52, 2.844, 12.587], [2.932, 2.97, 8.903], [4.277, 10.24, 11.624], [5.375, 6.476, 6.252], [9.565, 0.089, 12.046], [8.534, 5.994, 7.748], [2.362, 8.277, 11.71], [9.028, 3.075, 6.49], [5.301, 1.407, 14.139], [9.805, 4.555, 9.83], [8.937, 9.77, 6.003], [10.42, 7.631, 11.51], [9.098, 7.178, 5.376], [3.725, 9.862, 5.397], [1.899, 6.135, 6.896], [8.86, 9.951, 9.765], [8.52, 4.809, 8.859], [5.901, 6.952, 13.363], [2.922, 4.879, 6.657], [5.168, 9.394, 6.021], [10.449, 7.977, 7.368], [6.683, 0.569, 14.118], [0.84, 8.941, 5.134], [6.579, 6.632, 11.836], [1.215, 2.673, 14.331], [10.244, 1.88, 10.246], [0.264, 3.43, 10.538], [6.382, 10.398, 5.588], [2.355, 1.893, 7.849], [1.109, 8.276, 10.633], [4.047, 2.421, 9.9], [5.728, 0.456, 11.524], [8.192, 1.866, 5.794], [4.502, 3.015, 11.347], [2.261, 3.598, 5.865], [1.555, 7.424, 9.298], [8.988, 4.465, 5.639], [0.831, 4.109, 13.682], [6.668, 5.079, 11.271], [4.057, 1.834, 23.173], [3.952, 9.948, 18.278], [2.768, 3.587, 23.543], [3.416, 8.96, 16.42], [1.392, 3.586, 22.073], [0.269, 8.836, 21.777], [8.049, 5.329, 21.583], [8.044, 8.831, 21.582], [9.613, 8.973, 18.192], [4.054, 8.834, 23.174], [7.546, 3.893, 15.621], [5.522, 5.335, 21.776], [5.208, 7.084, 23.594], [1.37, -0.222, 19.856], [2.796, 8.834, 21.591], [5.742, 6.712, 18.154], [1.586, 7.147, 19.855], [0.292, 3.184, 18.475], [7.47, 5.584, 17.694], [8.014, 7.083, 23.535], [7.185, 0.005, 19.95], [4.449, 5.036, 18.061], [1.391, 7.087, 22.075], [9.916, 6.943, 16.224], [2.763, 0.084, 23.545], [2.841, 8.885, 19.531], [1.962, 5.906, 17.573], [4.059, 5.334, 23.171], [1.624, 1.718, 17.805], [6.643, 3.586, 22.068], [2.028, 5.188, 13.933], [10.454, 7.087, 23.598], [5.21, 3.585, 23.596], [2.766, 7.087, 23.547], [1.705, 3.91, 19.715], [6.512, 1.848, 17.89], [9.302, 8.834, 23.166], [2.799, 5.338, 21.59], [0.272, 1.836, 21.777], [5.518, 8.836, 21.778], [9.933, 3.232, 16.61], [9.304, 1.835, 23.167], [9.084, 4.976, 16.215], [7.716, 1.944, 19.536], [5.205, 0.085, 23.598], [0.469, 0.075, 17.996], [8.012, 0.087, 23.531], [10.452, 0.085, 23.595], [0.277, 7.099, 18.169], [4.132, 7.269, 19.37], [8.015, 3.588, 23.544], [6.814, 6.969, 19.946], [6.635, 0.086, 22.066], [8.046, 1.843, 21.583], [8.019, 8.652, 19.454], [0.275, 5.337, 21.782], [10.457, 3.584, 23.597], [9.468, 1.335, 18.523], [1.389, 0.086, 22.073], [9.304, 5.333, 23.169], [7.884, 1.664, 14.061], [9.342, 7.019, 19.64], [6.638, 7.086, 22.065], [2.47, 7.729, 15.198], [2.929, 5.524, 19.302], [10.022, 5.166, 18.138], [6.952, -0.243, 15.458], [2.797, 1.832, 21.591], [8.32, 5.233, 19.524], [5.52, 1.836, 21.778], [3.168, 1.734, 14.296], [6.805, 3.7, 19.988], [7.009, 8.333, 17.773], [2.047, 0.219, 13.743], [0.418, 3.781, 12.108], [8.433, 8.52, 12.24], [10.074, 4.951, 14.362], [3.805, 3.136, 15.736], [10.479, 0.65, 14.013], [9.256, 3.428, 19.725], [9.921, 0.11, 16.153], [8.439, 8.696, 15.987], [9.648, 8.811, 14.033], [3.472, 5.501, 15.799], [6.283, 3.554, 13.955], [8.176, 1.768, 16.383], [4.152, 1.706, 17.519], [4.693, 7.422, 16.567], [5.298, 5.665, 14.129], [3.622, 0.364, 15.861], [6.691, -0.263, 12.66], [0.758, 7.181, 14.009]]}, "notes_on_the_results": {"known_limit": "Where our DFT code holds a lanthanide's 4f shell in the core, it uses pslibrary's PAW files with an added f projector. That projector was set by agreement with VASP, so a repeat in VASP isn't wholly independent. "}, "run_times": ["melt and quench of 2 cells with the learned potential PET-MAD, 64 runs (164 atoms): 3,923 to 6,856 s each on 4 vCPUs (AMD EPYC).", "r²SCAN relaxation in VASP, 127 runs (164 atoms): 1,276 to 7,498 s each on 16 vCPUs (AMD EPYC, Intel Xeon).", "HSE06 single point in VASP, 4 runs (164 atoms): 1,474 to 2,266 s each on 16 vCPUs (AMD EPYC)."]}